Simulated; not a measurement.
{"formula": "Ta2MoSe6", "space_group": "C2/m", "property": "relaxed structure and formation energy", "method": {"name": "r²SCAN+rVV10", "program": "dft", "known_error": "On layered crystals in our tests, it missed measured formation enthalpies by 0.08 eV per atom and volumes by 1.9% on average. Its competing phases and elements may have used any of our builds. Put on one zero, their energies agreed within 0.13 meV per atom in nine of ten, but about one magnetic run in fifty ended in another state."}, "notes": ["A learned potential took the relaxation's first steps, and DFT finished it. No distortion of lower symmetry was looked for, except any that an order of spins or orbitals brings, so the crystal may be unstable against one.", "The values with spin–orbit coupling rest on a further run, with no atom moved. All the others leave it out.", "The hull is built from a list of measured and predicted phases of these elements, in the same method. Most of those were relaxed by a learned potential and then loosely by DFT, which in a few left the potential's cell as it was.", "In our tests the cohesive energies of 22 transition metals missed by 0.4 eV per atom on average, and a compound carries its elements' errors in proportion.", "The states at the Fermi level are averaged over about 0.1 eV.", "A label such as Se1 counts that element's sites, in the structure's order.", "The formation energy is relative to bcc Ta, bcc Mo and trigonal Se.", "Our list of phases has no other structure of this formula, so none was compared."], "values": {"formation_energy_eV_per_atom": -0.831, "energy_above_hull_meV_per_atom": 50, "cohesive_energy_eV_per_atom": 5.15, "band_gap_eV": 0.0, "states_at_fermi_level_per_eV_per_atom": 0.29, "unenhanced_sommerfeld_coefficient_mJ_per_K2_per_mol_of_atoms": 0.68, "density_g_per_cm3": 7.79, "volume_Å3_per_atom": 22.08, "magnetic_order": "none", "formation_energy_with_spin_orbit_eV_per_atom": -0.83, "band_gap_with_spin_orbit_eV": 0.0, "states_at_fermi_level_with_spin_orbit_per_eV_per_atom": 0.29, "dimensions_of_bonding": 2, "is_polar": false, "nearest_neighbours_Å": {"Ta–Se": 2.47, "Mo–Se": 2.6}, "neighbours": {"Ta": "6 Se at 2.47 to 2.75 Å and 2 Mo at 3.13 Å [TaSe₆ octahedron, uneven bonds, angles 81 to 108°]", "Mo": "6 Se (4 at 2.60 and 2 at 2.63 Å) and 4 Ta at 3.13 Å [MoSe₆ octahedron, angles 79 to 101°]", "Se1": "2 Ta at 2.54 Å and 1 Mo at 2.63 Å", "Se2": "3 Ta (2 at 2.61 and 1 at 2.75 Å)", "Se3": "1 Ta at 2.47 Å and 2 Mo at 2.60 Å"}, "shortest_distances_of_other_pairs_Å": {"Ta–Ta": 3.45, "Mo–Mo": 3.45}, "lowest_mixture_of_other_formulas": [{"formula": "Ta4MoSe10", "space_group": "Cm", "share_of_atoms": 0.556, "formation_energy_eV_per_atom": -0.904, "structure_is_from": "the Materials Project"}, {"formula": "TaMoSe4", "space_group": "Pm", "share_of_atoms": 0.444, "formation_energy_eV_per_atom": -0.851, "structure_is_from": "our own calculations"}], "energy_above_that_mixture_meV_per_atom": 50}, "structure": {"cell": {"a": 16.447, "b": 3.451, "c": 7.513, "beta": 111.26}, "sites": [["Ta", "4i", 0.3527, 0, 0.7082], ["Mo", "2a", 0, 0, 0], ["Se", "4i", 0.1681, 0, 0.0647], ["Se", "4i", 0.1734, 0, 0.567], ["Se", "4i", 0.4912, 0, 0.2504]], "relaxed_in": "r²SCAN+rVV10", "before_relaxation": {"source": "a calculated one from the Alexandria database", "space_group": "C2/m", "cell": {"a": 17.331, "b": 3.447, "c": 7.923, "beta": 115.13}, "sites": [["Ta", "4i", 0.3522, 0, 0.7066], ["Mo", "2a", 0, 0, 0], ["Se", "4i", 0.1634, 0, 0.0709], ["Se", "4i", 0.1767, 0, 0.5632], ["Se", "4i", 0.4955, 0, 0.2433]]}}, "notes_on_the_results": {"notes": ["Through its 6 Se, Ta shares edges with 4 Ta and 2 Mo. Through its 6 Se, Mo shares edges with 4 Ta and 2 Mo.", "The strongest bonds, judged by their lengths, form layers, and the shortest contact between those is Se–Se at 3.62 Å.", "No lower state came from starting with parallel or opposed spins.", "It has no gap, as the valence and conduction bands overlap, by at least 0.48 eV.", "With spin–orbit coupling it has no gap, as the valence and conduction bands overlap by at least 0.43 eV. Without it there is none, as they overlap by at least 0.48 eV. The two overlaps come from different k-points, so a change in them needn't all be the coupling's."]}, "run_times": {"relaxation_and_ground_state": ["The learned potential PET-MAD, first guess at the structure, which DFT may not use (9 atoms): 12 s on 4 vCPUs (Intel Xeon).", "r²SCAN+rVV10 single point, 3 runs (9 atoms): from 13 s (192 k-points, light settings) to 16 s (60 k-points, spin-polarised) on 4 vCPUs (AMD EPYC), summing to 44 s.", "r²SCAN+rVV10 single point, 7 runs (spin-polarised, light settings): from 6 s (9 atoms, 160 k-points) to 32 s (18 atoms, 96 k-points) on 16 vCPUs (AMD EPYC), summing to 1.9 min.", "r²SCAN+rVV10 relaxation, 2 runs (9 atoms): 23 s (450 k-points, 5 steps) and 29 s (192 k-points, 10 steps) on 16 vCPUs (AMD EPYC).", "r²SCAN+rVV10 single point with band energies, 3 runs (9 atoms, 240 k-points): from 7 s (bands at 24 k-points) to 12 s (bands at 386 k-points) on 16 vCPUs (AMD EPYC), summing to 26 s.", "r²SCAN+rVV10 single point with density of states (9 atoms, 96 k-points, 768-point k-mesh for the density of states): 16 s on 16 vCPUs (AMD EPYC).", "r²SCAN+rVV10+SOC single point with density of states (9 atoms, 96 k-points, 768-point k-mesh for the density of states): 33 s on 16 vCPUs (AMD EPYC).", "r²SCAN+rVV10+SOC single point with band energies (9 atoms, 96 k-points, bands at 14 k-points): 15 s on 16 vCPUs (AMD EPYC).", "Together these used 71 vCPU-minutes."]}}